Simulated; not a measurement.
{"formula": "Sr2PtN2", "space_group": "I4/mmm", "property": "band gap", "method": {"name": "HSE06, without phonons or spin–orbit coupling", "program": "dft", "known_error": "In our one test on a magnet of a 4d or 5d metal HSE06's gap was about 2 eV wider than the measured one, and in 44 magnetic insulators of 3d metals it missed by 0.7 eV on average."}, "notes": ["Whether the gap is direct is judged in the zone of the magnetic cell, which is twice as large as the crystal's primitive cell and folds its bands.", "HSE06 with spin–orbit coupling isn't set up here for magnets.", "Spin–orbit coupling, which is left out, may change this gap.", "The remaining notes are on the crystal's structure and ground state.", "The ground state's two gaps alone don't show whether spin–orbit coupling has inverted the bands.", "The magnetic orders were compared without spin–orbit coupling, which is strong on Pt, and can change which is lowest.", "r²SCAN can choose the wrong magnetic order, or give one to a crystal that really has none."], "caution": "Some of these results are doubtful; see the notes after them.", "values": {"band_gap_eV": 1.25, "gap_type": "indirect", "least_direct_gap_eV": 1.41, "band_gap_with_spin_orbit_eV": null, "sizes_of_the_largest_moments_within_atomic_spheres_μB": {"Pt": 0.58, "N": 0.42}}, "structure": {"cell": {"a": 3.858, "c": 12.815}, "sites": [["Sr", "4e", 0, 0, 0.3516], ["Pt", "2a", 0, 0, 0], ["N", "4e", 0, 0, 0.1493]], "relaxed_in": "r²SCAN", "starting_structure": "a calculated one from the Materials Project"}, "ground_state": {"method": "r²SCAN", "program": "dft", "energy_above_hull_meV_per_atom": 5, "band_gap_eV": 0.35, "band_gap_with_spin_orbit_eV": 0.26, "magnetic_order": "antiferromagnetic"}, "notes_on_the_results": {"notes": ["HSE06 can hold up moments and open a false gap in a compound of a 4d or 5d metal that is really a metal, as many ruthenates and molybdates are."]}, "run_times": {"this_property": ["HSE06 single point with band energies (10 atoms, 36 k-points, bands at 5 k-points, spin-polarised): 53 s on 16 vCPUs (AMD EPYC)."]}}